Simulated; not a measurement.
{"formula": "CePu2PN5", "space_group": "I4/mcm", "property": "orbital make-up of the electronic states", "method": {"name": "r²SCAN, with Löwdin's projections of the states", "program": "our DFT code", "known_error": "In our tests on 61 crystals, our DFT code and VASP agreed within 0.05 eV on a centre and 1 point on a share nine times in ten, but another choice of orbitals often changes a share by 10 to 60% of itself, and typically moves a centre by 0.1 eV, or by 0.3 for an early metal's d and 0.7 for a metal's p."}, "notes": ["Our DFT code projects the states on free atoms' orbitals, made orthogonal by Löwdin's method, and our own script averages over energy, so counts and shares are approximate.", "A shell's centre is the mean energy of the middle 80% of its filled states, over all its element's atoms, and its marks are the means around their 10% and 90% points. Its count includes its share of the bonds, so a formally empty shell has one too.", "What a shell has below the lowest energy that is counted, as in the 2s bands of N, O and F, is left out, so its count can be short.", "Energies are from the Fermi level, and states are counted down to −12 eV. A shell may have gaps between its marks, so its centre is a mean and needn't be a level. Weight in a distant band can pull a mark far out, and the centre too.", "In reality the 5f states of Pu are much changed by spin–orbit coupling and by correlation, which are left out, so their figures are only a rough guide.", "Densities of states are of both spins, and are converged to about 5%, except beside narrow peaks and in dips. Those at the Fermi level are averaged over about 0.1 eV, so beside a steep edge they take in its tail.", "The rest of the states lies in shells that aren't named, such as most elements' outer s, or in no orbital, as between the atoms. Most metals' empty p shells aren't projected on, so their neighbours' counts and shares take in part of that weight.", "The d shells of Ce and Pu are wide enough to take in part of the neighbours' states, so their weight in the filled states and at the Fermi level can be too high.", "These states are calculated without spin–orbit coupling, which would split Ce 4f.", "The remaining notes are on the crystal's structure and ground state.", "r²SCAN leaves the 4f electron of trivalent Ce at the Fermi level, which can make an insulator a metal. A partly filled 4f shell has several states in r²SCAN, and a calculation can end in one that is up to 0.1 eV per atom above the lowest.", "A partly filled 5f shell has several states in r²SCAN, and a calculation can end in one that is up to 0.1 eV per atom above the lowest, with another gap and another ranking of the magnetic orders. In our tests, r²SCAN's volumes for metals with moments on plutonium ran from 6% too small to 10% too large.", "The ground state's moments on plutonium are the spins alone, without the orbital moments that spin–orbit coupling brings. The real moments on plutonium, and their order, may be quite different, and in many such metals they vanish.", "DFT can miss strong correlation in the 5f bands of plutonium, so the real states at the Fermi level may be quite different.", "r²SCAN can give a metal moments that are too large, or that the real one lacks, and can choose the wrong order."], "caution": "The crystal's structure or ground state is in some doubt; see the notes after the results.", "values": {"filled_shells": {"Ce 5d": {"electrons_per_atom": 1.3, "centre_eV": -3.9, "lower_mark_eV": -6.7, "upper_mark_eV": -1.9}, "Ce 4f": {"electrons_per_atom": 1.2, "centre_eV": -0.52, "lower_mark_eV": -3.0, "upper_mark_eV": 0.0}, "Pu 6d": {"electrons_per_atom": 1.5, "centre_eV": -4.24, "lower_mark_eV": -7.1, "upper_mark_eV": -1.7}, "Pu 5f": {"electrons_per_atom": 5.1, "centre_eV": -1.39, "lower_mark_eV": -3.3, "upper_mark_eV": -0.5}, "P 3p": {"electrons_per_atom": 1.1, "centre_eV": -6.53, "lower_mark_eV": -7.0, "upper_mark_eV": -5.3}, "N 2p": {"electrons_per_atom": 4.0, "centre_eV": -3.89, "lower_mark_eV": -6.9, "upper_mark_eV": -1.9}}, "states_at_the_fermi_level_per_eV_per_atom": 0.49, "mean_states_per_eV_per_atom_in_ranges_from_the_fermi_level": {"−1.5 to 0 eV": 0.63, "−0.3 to 0 eV": 0.5, "0 to 0.3 eV": 0.42, "0 to 1.5 eV": 0.79}, "shares_at_the_fermi_level_percent": {"Ce 4f": 54, "Pu 5f": 39, "N 2p": 3, "Pu 6d": 2, "Ce 5d": 1, "the rest": 1}, "states_at_the_fermi_level_per_eV_per_atom_of_its_element": {"Ce 5d": 0.054, "Ce 4f": 2.42, "Pu 6d": 0.037, "Pu 5f": 0.86, "P 3p": 0.004, "N 2p": 0.026}}, "structure": {"cell": {"a": 6.579, "c": 10.764}, "sites": [["Ce", "4a", 0, 0, 0.25], ["Pu", "8h", 0.18, 0.68, 0], ["P", "4b", 0, 0.5, 0.25], ["N", "4c", 0, 0, 0], ["N", "16l", 0.1367, 0.6367, 0.3475]], "relaxed_in": "r²SCAN", "starting_structure": "a calculated one from the Alexandria database"}, "ground_state": {"method": "r²SCAN", "program": "our DFT code", "energy_above_hull_meV_per_atom": 0, "magnetic_order": "ferromagnetic"}, "notes_on_the_results": {"notes": ["Within 1.5 eV of the Fermi level the density of states, per eV and atom and averaged over about 0.1 eV, is highest (2.51) at the upper end of that range. Within 1.5 eV of the Fermi level it is lowest (0.31) at −0.55 eV.", "The remaining notes are on the crystal's structure and ground state.", "Spin–orbit coupling takes the ground state's density of states at the Fermi level from 0.49 to 1.13 per eV per atom. So large a change may come from a sharp peak, and is then unreliable."]}, "run_times": {"this_property": ["Our DFT code, r²SCAN single point with density of states (18 atoms, 7×7×7 k-mesh, 12×12×12 k-mesh for the density of states, spin-polarised): 5.3 min on 16 vCPUs (Intel Xeon)."]}}